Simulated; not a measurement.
{"formula": "ScPtCu2", "space_group": "I4/mmm", "property": "relaxed structure and formation energy", "method": {"name": "r²SCAN", "program": "our DFT code", "known_error": "On alloys and other crystals with few anions or none in our tests, it missed measured formation enthalpies by 0.05 eV per atom and volumes by 1.5% on average. Its competing phases and elements may have used any of our builds. Put on one zero, their energies agreed within 0.13 meV per atom in nine of ten, but about one magnetic run in fifty ended in another state."}, "notes": ["A learned potential took the relaxation's first steps, and DFT finished it. No distortion of lower symmetry was looked for, except any that an order of spins or orbitals brings, so the crystal may be unstable against one.", "The values with spin–orbit coupling rest on a further run, with no atom moved. All the others leave it out. In our tests on six compounds, our DFT code and VASP differed by 0.01 eV per atom on average in the coupling's effect on the formation energy.", "The hull is built from a list of measured and predicted phases of these elements, in the same method. Most of those were relaxed by a learned potential and then loosely by DFT, which in a few left the potential's cell as it was.", "In our tests the cohesive energies of 22 transition metals missed by 0.4 eV per atom on average, and a compound carries its elements' errors in proportion.", "The states at the Fermi level are averaged over about 0.1 eV.", "The formation energy is relative to hcp Sc (ferromagnetic in r²SCAN, unlike the real metal; the moments lower that metal by about 40 meV per Sc atom), fcc Pt and fcc Cu.", "Our list of phases has no other structure of this formula, so none was compared."], "values": {"formation_energy_eV_per_atom": -0.62, "energy_above_hull_meV_per_atom": 40, "cohesive_energy_eV_per_atom": 4.99, "band_gap_eV": 0.0, "states_at_fermi_level_per_eV_per_atom": 0.4, "unenhanced_sommerfeld_coefficient_mJ_per_K2_per_mol_of_atoms": 0.94, "density_g_per_cm3": 10.57, "volume_Å3_per_atom": 14.41, "magnetic_order": "none", "formation_energy_with_spin_orbit_eV_per_atom": -0.607, "band_gap_with_spin_orbit_eV": 0.0, "states_at_fermi_level_with_spin_orbit_per_eV_per_atom": 0.38, "dimensions_of_bonding": 3, "is_polar": false, "nearest_neighbours_Å": {"Cu–Cu": 2.69, "Sc–Pt": 2.69}, "neighbours": {"Sc": "4 Pt at 2.69 Å and 8 Cu at 2.75 Å [cuboctahedron]", "Pt": "4 Sc at 2.69 Å and 8 Cu at 2.75 Å [cuboctahedron]", "Cu": "4 Cu at 2.69 Å, 4 Sc at 2.75 Å and 4 Pt at 2.75 Å [cuboctahedron]"}, "shortest_distances_of_other_pairs_Å": {"Sc–Sc": 3.8, "Pt–Pt": 3.8}, "lowest_mixture_of_other_formulas": [{"formula": "ScPt", "space_group": "Cmcm", "share_of_atoms": 0.5, "formation_energy_eV_per_atom": -1.32, "structure_is_from": "OQMD"}, {"formula": "Cu", "share_of_atoms": 0.5}], "energy_above_that_mixture_meV_per_atom": 40}, "structure": {"cell": {"a": 3.804, "c": 7.97}, "sites": [["Sc", "2a", 0, 0, 0], ["Pt", "2b", 0, 0, 0.5], ["Cu", "4d", 0, 0.5, 0.25]], "relaxed_in": "r²SCAN", "before_relaxation": {"source": "a calculated one from the Alexandria database", "space_group": "I4/mmm", "cell": {"a": 3.849, "c": 8.011}, "sites": [["Sc", "2a", 0, 0, 0], ["Pt", "2b", 0, 0, 0.5], ["Cu", "4d", 0, 0.5, 0.25]]}}, "notes_on_the_results": {"notes": ["The ScPt in the mixture lies 15 meV per atom below a measured form, which is in space group Pm-3m (COD 1523662).", "The relaxed crystal is itself among the listed phases, one from Alexandria.", "No lower state came from starting with parallel or opposed spins."]}, "run_times": {"relaxation_and_ground_state": ["The learned potential PET-MAD, first guess at the structure, which DFT may not use (4 atoms): 9 s on 4 vCPUs (AMD EPYC).", "Our DFT code, r²SCAN single point, 8 runs: from 3 s (4 atoms, 147 k-points, spin-polarised) to 17 s (8 atoms, 300 k-points, spin-polarised, light settings) on 4 vCPUs, summing to 76 s.", "Our DFT code, r²SCAN relaxation, 2 runs (4 atoms): 9 s (600 k-points, 6 steps) and 28 s (3,888 k-points, 5 steps) on 4 vCPUs (Intel Xeon).", "Our DFT code, r²SCAN single point with band energies (4 atoms, 800 k-points, bands at 301 k-points): 7 s on 4 vCPUs (AMD EPYC 9R45).", "Our DFT code, r²SCAN single point with density of states (4 atoms, 15×15×15 k-mesh): 12 s on 4 vCPUs (AMD EPYC 9R45).", "Our DFT code, r²SCAN+SOC single point with density of states (4 atoms, 15×15×15 k-mesh): 28 s on 4 vCPUs (AMD EPYC 9R45).", "Together these used 11 vCPU-minutes."]}}